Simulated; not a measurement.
{"molecule": "Zr(SiCl3)Cl3", "what": "How trichloro(trichlorosilyl)zirconium ionises, takes up an electron and breaks into ions, in the gas", "formula": "Cl6SiZr", "ligands": {"SiCl3": "trichlorosilyl"}, "about": "Each species is calculated as one molecule in vacuum, in its lowest form found. Molecules are chosen to fill series, and some have never been made.", "series": ["The ions of M(SiCl3)Cl3, in the gas", "The ions of ZrCl3X, in the gas", "Ions by the loss of SiCl3 from M(SiCl3)Cl3, in the gas", "Ions by the loss of X from ZrCl3X, in the gas", "Ions by the loss of Cl from M(SiCl3)Cl3, in the gas", "Ions by the loss of Cl from ZrCl3X, in the gas"], "method": {"program": "PySCF 2.15.1, with density fitting. Our own code converges most of its orbitals, by direct minimisation, moves the atoms, and does some of its sums in a faster order.", "structures": "Relaxed in ωB97X-D3(BJ) and def2-TZVP (def2-SVP on C and H past 12 atoms), with core potentials beyond Kr, and with diffuse s and p functions for an anion. Differences of its forces gave the harmonic vibrations. Hirshfeld's charges and spins rest on spherical, spin-restricted Hartree–Fock atoms in their ground configurations, with fractional fillings.", "search": "A neutral's shapes, conformers and spins were searched with the learned potential OrbMol-v2, and then with DFT. Each ion was relaxed in its likely spins, first in def2-SVP, from the neutral's structure, from forms that the potential proposed and, with up to 8 atoms, from stretched and bent ones. It's the lowest form that any start reached, even if its bonds changed. Other isomers weren't searched for, and may lie lower. For Zr(SiCl3)Cl3⁺, a low form with other bonds that the search had passed over was then tried in ωB97M-V. Whatever its spin, such a further form is given only if, with the shared terms, it's over 0.05 eV below the first in ωB97M-V, and below it in another functional too.", "energies": "Differences of single points on those structures, with all electrons and scalar relativity (X2C), in x2c-TZVPPall with diffuse s, p and d functions (on H, x2c-TZVPall with a diffuse s). Each electronic state is the lowest found in ωB97X-D3(BJ), and the other methods start from it. Open shells are unrestricted, and so is a singlet where that was found to lower it. The main method is ωB97M-V, whose VV10 term is added after convergence, and B2GP-PLYP is a double hybrid. Each species has the spin that is lowest in ωB97M-V, unless all three other functionals put another lower. PBE0, and r²SCAN more so, tend to spread a hole or an extra electron too widely, which makes such ions too stable. An anion counts only if it holds its electron, in ωB97M-V and at its own structure, since the energy of one that doesn't depends on the basis.", "shared_terms": "Every method's value includes the same spin–orbit shift, from two-component X2C with Boettger's screening, in a split-valence basis, with 30% exact and 70% non-collinear Slater exchange, whose spin part is scaled where a transition metal's spin would otherwise change. In tests that scaling itself lowered a state by up to 0.14 eV (2% of an ionisation energy), and which states had it isn't recorded. The shift can also miss much of a degenerate level's lowering, which matters most in small radicals of heavy metals. Adiabatic values and thresholds are for 0 K, with the same unscaled zero-point energies. Vertical ones have none. An affinity is positive where the anion lies below the neutral.", "neutrals_whose_search_was_refined_in_PBE0-D3(BJ)_in_dft": ["Zr(SiCl3)Cl3", "ZrCl3", "SiCl3"]}, "checks_against_measurements": ["On 24 measured vertical ionisation energies of transition metals' compounds (d⁰ and d¹⁰ halides and oxides, metallocenes and two carbonyls), ωB97M-V is off by a mean of 0.22 eV (2.3%), which passes the limit of 5% that was set beforehand, as do its trends. It had no case like this one, so this counts as unchecked.", "On 23 measured adiabatic ionisation energies of transition metals' compounds (small oxides, carbonyls, Cp compounds and three monofluorides), ωB97M-V is off by a mean of 0.22 eV (2.9%), which passes the limit of 5% that was set beforehand, as do its trends. It had no case like this one, so this counts as unchecked.", "On 36 measured adiabatic electron affinities of transition metals' compounds (mostly oxides and carbonyls, with only two halides), ωB97M-V is off by a mean of 0.20 eV (9.8%), which passes the limit of 12% that was set beforehand, as do its trends. It had no case like this one, so this counts as unchecked.", "On 14 measured vertical detachment energies (two thirds of them of metal halides' closed-shell anions), ωB97M-V is off by a mean of 0.13 eV (2.7%), but that is too few to judge. It gave no value for 1 more. Its mean signed error is -2.0%, and its largest is 0.22 eV. Its differences between related molecules are 17% off, and 5 of the 5 that are clearly not zero have the right sign. The other methods' mean errors are PBE0-D3(BJ) 11.1% on 14, r²SCAN-D4 15.0% on 14, B2GP-PLYP-D3(BJ) 5.4% on 14, CCSD(T) 1.2% on 14.", "On 16 measured thresholds of dissociative ionisation (of halomethanes, three hydrides and three carbonyls), ωB97M-V is off by a mean of 0.25 eV (2.1%), which passes the limit of 3% that was set beforehand, as do its trends. It had no case like this one, so this counts as unchecked.", "Vertical affinities and the other thresholds have no check of their own."], "check_of_the_search": "120 of these molecules, of up to 25 atoms, were drawn at random and calculated again from other starts, with twice the search. Of 63 main-group ones, 59 kept their ionisation energies and adiabatic affinity within 0.05 eV (about 0.5% of an ionisation energy), and in 1 a value changed by over 0.2 eV or only one search found the ion. Of 57 with a transition metal, 54 kept their ionisation energies and adiabatic affinity within 0.05 eV (about 0.5% of an ionisation energy), and in none a value changed by over 0.2 eV or only one search found the ion.", "check_in_a_second_code": "Psi4 1.11 repeated ωB97M-V's single points for 56 small molecules drawn at random, from its own first guess and with no search for the electronic state. Of 99 adiabatic ionisation energies and affinities, 88 agree within 0.02 eV (about 0.2% of an ionisation energy, or 1% of an affinity), and 9 differ by over 0.1 eV. In 8 of those Psi4's total energies are the higher, as they would be if it stopped in a higher state. The median difference is 0.3 meV. ", "doubts": ["Some of these results are doubtful; see the notes after them."], "ionisation": {"vertical_ionisation_energy": {"eV": {"ωB97M-V": 9.79, "PBE0-D3(BJ)": 9.58, "r²SCAN-D4": 9.39, "B2GP-PLYP-D3(BJ)": 9.69}, "agreement": "They agree on its sign, and span 0.40 eV (4% of ωB97M-V's).", "of_which_eV": {"spin–orbit": 0.0}}, "adiabatic_ionisation_energy": {"the_ion_is": "rearranged", "eV": {"ωB97M-V": 8.69, "PBE0-D3(BJ)": 8.57, "r²SCAN-D4": 8.45, "B2GP-PLYP-D3(BJ)": 8.62}, "agreement": "They agree on its sign, and span 0.24 eV (3% of ωB97M-V's).", "of_which_eV": {"zero-point": 0.0, "spin–orbit": 0.0}}, "the_ion's_relaxation_from_the_neutral's_structure_in_ωB97M-V_eV": -1.11, "the_orbital_that_is_emptied_in_ωB97M-V": {"percent_on": {"Cl 3p": 43, "Zr 4d": 22, "Si 3p": 16, "Si 3s": 8, "Zr 5s": 5, "beyond the free atoms' filled and partly filled shells": 6}, "rms_radius_Å": 2.1, "without_that_electron_it_is_a": "doublet"}, "notes": ["Zr(SiCl3)Cl3⁺ has 1 new Zr–Cl contact at a bonding distance (2.52 Å).", "A spectrum is unlikely to show the adiabatic value, since that form is so unlike the neutral, and a barrier may lie between them."]}, "attachment": {"vertical_electron_affinity": {"eV": {"ωB97M-V": 1.94, "PBE0-D3(BJ)": 1.91, "r²SCAN-D4": 1.8, "B2GP-PLYP-D3(BJ)": 1.78}, "agreement": "They agree on its sign, and span 0.16 eV (8% of ωB97M-V's).", "of_which_eV": {"spin–orbit": 0.01}}, "adiabatic_electron_affinity": {"eV": {"ωB97M-V": 2.48, "PBE0-D3(BJ)": 2.38, "r²SCAN-D4": 2.34, "B2GP-PLYP-D3(BJ)": 2.3}, "agreement": "They agree on its sign, and span 0.18 eV (7% of ωB97M-V's).", "of_which_eV": {"zero-point": 0.03, "spin–orbit": 0.0}}, "anion's_vertical_detachment_energy": {"eV": {"ωB97M-V": 2.88, "PBE0-D3(BJ)": 2.82, "r²SCAN-D4": 2.71, "B2GP-PLYP-D3(BJ)": 2.71}, "agreement": "They agree on its sign, and span 0.17 eV (6% of ωB97M-V's).", "of_which_eV": {"spin–orbit": 0.0}}, "the_ion's_relaxation_from_the_neutral's_structure_in_ωB97M-V_eV": -0.52, "the_extra_electron's_orbital_in_the_relaxed_anion_in_ωB97M-V": {"percent_on": {"Zr 4d": 73, "Cl 3p": 14, "beyond the free atoms' filled and partly filled shells": 8}, "rms_radius_Å": 1.7, "without_that_electron_it_is_a": "singlet"}}, "breaking": {"a_threshold_is": "The least energy that an electron has to bring, for two parts at rest in their lowest forms. An ion can appear later than that, since no barrier or rate of breaking is calculated, and attachment happens only at the molecule's resonances, which aren't calculated either. A negative threshold means that the step gives out energy. To break a bond into neutrals or an ion pair, an electron usually has to excite the molecule first, which can take several eV more than the energy given. Only the breaks that are listed were calculated, and another, such as one within a ligand or the loss of H2 or HX, may need less.", "breaks": [{"parts": [{"species": "ZrCl3", "name": "zirconium trichloride", "spins": {"ZrCl3": "doublet", "ZrCl3⁺": "singlet", "ZrCl3⁻": "singlet"}, "in_ωB97M-V_eV": {"adiabatic ionisation energy": 7.89, "adiabatic electron affinity": 1.42}}, {"species": "SiCl3", "name": "silicon trichloride", "spins": {"SiCl3": "doublet", "SiCl3⁺": "singlet", "SiCl3⁻": "singlet"}, "in_ωB97M-V_eV": {"adiabatic ionisation energy": 7.75, "adiabatic electron affinity": 3.03}}], "thresholds": [{"bond dissociation energy at 0 K": "Zr(SiCl3)Cl3 → ZrCl3 + SiCl3", "eV": {"ωB97M-V": 2.45, "PBE0-D3(BJ)": 2.42, "r²SCAN-D4": 2.31, "B2GP-PLYP-D3(BJ)": 2.58}, "agreement": "They agree on its sign, and span 0.27 eV (11% of ωB97M-V's).", "of_which_eV": {"zero-point": -0.04, "spin–orbit": 0.0}}, {"dissociative ionisation": "e⁻ + Zr(SiCl3)Cl3 → ZrCl3⁺ + SiCl3 + 2 e⁻", "eV": {"ωB97M-V": 10.34, "PBE0-D3(BJ)": 10.24, "r²SCAN-D4": 10.08, "B2GP-PLYP-D3(BJ)": 10.41}, "agreement": "They agree on its sign, and span 0.33 eV (3% of ωB97M-V's).", "of_which_eV": {"zero-point": -0.02, "spin–orbit": 0.0}, "dissociation_energy_of_Zr(SiCl3)Cl3⁺_into_these_in_ωB97M-V_eV": 1.66}, {"dissociative ionisation": "e⁻ + Zr(SiCl3)Cl3 → ZrCl3 + SiCl3⁺ + 2 e⁻", "eV": {"ωB97M-V": 10.21, "PBE0-D3(BJ)": 10.38, "r²SCAN-D4": 10.29, "B2GP-PLYP-D3(BJ)": 10.41}, "agreement": "They agree on its sign, and span 0.20 eV (2% of ωB97M-V's).", "of_which_eV": {"zero-point": -0.01, "spin–orbit": 0.0}, "dissociation_energy_of_Zr(SiCl3)Cl3⁺_into_these_in_ωB97M-V_eV": 1.52}, {"dissociative attachment": "e⁻ + Zr(SiCl3)Cl3 → ZrCl3⁻ + SiCl3", "eV": {"ωB97M-V": 1.03, "PBE0-D3(BJ)": 1.13, "r²SCAN-D4": 1.03, "B2GP-PLYP-D3(BJ)": 1.28}, "agreement": "They agree on its sign, and span 0.25 eV (24% of ωB97M-V's).", "of_which_eV": {"zero-point": -0.06, "spin–orbit": 0.0}, "dissociation_energy_of_Zr(SiCl3)Cl3⁻_into_these_in_ωB97M-V_eV": 3.51}, {"dissociative attachment": "e⁻ + Zr(SiCl3)Cl3 → ZrCl3 + SiCl3⁻", "eV": {"ωB97M-V": -0.57, "PBE0-D3(BJ)": -0.37, "r²SCAN-D4": -0.38, "B2GP-PLYP-D3(BJ)": -0.27}, "agreement": "They agree on its sign, and span 0.30 eV (53% of ωB97M-V's).", "of_which_eV": {"zero-point": -0.07, "spin–orbit": 0.0}, "dissociation_energy_of_Zr(SiCl3)Cl3⁻_into_these_in_ωB97M-V_eV": 1.91}, {"ion pair": "e⁻ + Zr(SiCl3)Cl3 → ZrCl3⁺ + SiCl3⁻ + e⁻", "eV": {"ωB97M-V": 7.31, "PBE0-D3(BJ)": 7.44, "r²SCAN-D4": 7.39, "B2GP-PLYP-D3(BJ)": 7.56}, "agreement": "They agree on its sign, and span 0.25 eV (3% of ωB97M-V's).", "of_which_eV": {"zero-point": -0.05, "spin–orbit": 0.0}}]}, {"parts": [{"species": "Zr(SiCl3)Cl2", "name": "dichloro(trichlorosilyl)zirconium", "spins": {"Zr(SiCl3)Cl2": "doublet", "Zr(SiCl3)Cl2⁺": "singlet", "Zr(SiCl3)Cl2⁻": "singlet"}, "in_ωB97M-V_eV": {"adiabatic ionisation energy, to Zr(SiCl3)Cl2⁺ (rearranged)": 6.96, "adiabatic electron affinity, to Zr(SiCl3)Cl2⁻ (rearranged)": 3.64}, "notes": ["Zr(SiCl3)Cl2 has 1 further Zr–Cl contact at a bonding distance (2.57 Å).", "Zr(SiCl3)Cl2⁺ has 1 stretched or broken Cl–Si bond (3.27 Å).", "In the search's def2-SVP, the lowest form with the neutral's bonds is a triplet 2.4 eV higher, which may not be a minimum.", "Zr(SiCl3)Cl2⁻ has 1 stretched or broken Cl–Si bond (4.48 Å) and 2 new Zr–Cl contacts at a bonding distance (2.64, 2.65 Å)."]}, {"species": "Cl", "name": "chlorine atom", "spins": {"Cl": "doublet", "Cl⁺": "triplet", "Cl⁻": "singlet"}, "in_ωB97M-V_eV": {"adiabatic ionisation energy": 12.99, "adiabatic electron affinity": 3.59}}], "thresholds": [{"bond dissociation energy at 0 K": "Zr(SiCl3)Cl3 → Zr(SiCl3)Cl2 + Cl", "eV": {"ωB97M-V": 4.48, "PBE0-D3(BJ)": 4.53, "r²SCAN-D4": 4.62, "B2GP-PLYP-D3(BJ)": 4.61}, "agreement": "They agree on its sign, and span 0.14 eV (3% of ωB97M-V's).", "of_which_eV": {"zero-point": -0.05, "spin–orbit": -0.04}}, {"dissociative ionisation": "e⁻ + Zr(SiCl3)Cl3 → Zr(SiCl3)Cl2⁺ (rearranged) + Cl + 2 e⁻", "eV": {"ωB97M-V": 11.43, "PBE0-D3(BJ)": 11.45, "r²SCAN-D4": 11.49, "B2GP-PLYP-D3(BJ)": 11.37}, "agreement": "They agree on its sign, and span 0.12 eV (1% of ωB97M-V's).", "of_which_eV": {"zero-point": -0.04, "spin–orbit": -0.04}, "dissociation_energy_of_Zr(SiCl3)Cl3⁺_into_these_in_ωB97M-V_eV": 2.75}, {"dissociative ionisation": "e⁻ + Zr(SiCl3)Cl3 → Zr(SiCl3)Cl2 + Cl⁺ + 2 e⁻", "eV": {"ωB97M-V": 17.46, "PBE0-D3(BJ)": 17.51, "r²SCAN-D4": 17.64, "B2GP-PLYP-D3(BJ)": 17.49}, "agreement": "They agree on its sign, and span 0.18 eV (1% of ωB97M-V's).", "of_which_eV": {"zero-point": -0.05, "spin–orbit": -0.01}, "dissociation_energy_of_Zr(SiCl3)Cl3⁺_into_these_in_ωB97M-V_eV": 8.78}, {"dissociative attachment": "e⁻ + Zr(SiCl3)Cl3 → Zr(SiCl3)Cl2⁻ (rearranged) + Cl", "eV": {"ωB97M-V": 0.84, "PBE0-D3(BJ)": 0.98, "r²SCAN-D4": 1.04, "B2GP-PLYP-D3(BJ)": 0.78}, "agreement": "They agree on its sign, and span 0.26 eV (31% of ωB97M-V's).", "of_which_eV": {"zero-point": -0.07, "spin–orbit": -0.04}, "dissociation_energy_of_Zr(SiCl3)Cl3⁻_into_these_in_ωB97M-V_eV": 3.32}, {"dissociative attachment": "e⁻ + Zr(SiCl3)Cl3 → Zr(SiCl3)Cl2 + Cl⁻", "eV": {"ωB97M-V": 0.89, "PBE0-D3(BJ)": 1.02, "r²SCAN-D4": 1.05, "B2GP-PLYP-D3(BJ)": 1.1}, "agreement": "They agree on its sign, and span 0.21 eV (24% of ωB97M-V's).", "of_which_eV": {"zero-point": -0.05, "spin–orbit": 0.0}, "dissociation_energy_of_Zr(SiCl3)Cl3⁻_into_these_in_ωB97M-V_eV": 3.37}, {"ion pair": "e⁻ + Zr(SiCl3)Cl3 → Zr(SiCl3)Cl2⁺ (rearranged) + Cl⁻ + e⁻", "eV": {"ωB97M-V": 7.85, "PBE0-D3(BJ)": 7.93, "r²SCAN-D4": 7.92, "B2GP-PLYP-D3(BJ)": 7.86}, "agreement": "They agree on its sign, and span 0.08 eV (1% of ωB97M-V's).", "of_which_eV": {"zero-point": -0.04, "spin–orbit": 0.0}}]}], "notes": ["In ωB97M-V the lowest dissociative ionisation here is e⁻ + Zr(SiCl3)Cl3 → ZrCl3 + SiCl3⁺ + 2 e⁻, at 10.21 eV. Another is lower in PBE0-D3(BJ) and r²SCAN-D4.", "In ωB97M-V the lowest dissociative attachment here is e⁻ + Zr(SiCl3)Cl3 → ZrCl3 + SiCl3⁻, at -0.57 eV. It's the lowest in the other methods too."]}, "structures": [{"species": "Zr(SiCl3)Cl3", "spin": "singlet", "in_ωB97X-D3(BJ)": {"parts": [{"part": "Zr", "count": 1, "Hirshfeld_charge_e": 0.56}, {"part": "SiCl3", "count": 1, "distances_Å": {"Zr–Si": 2.679}, "Hirshfeld_charge_e": -0.14}, {"part": "Cl", "count": 3, "distances_Å": {"Zr–Cl": 2.307}, "Hirshfeld_charge_e": -0.14}], "angles_degrees": {"Cl–Zr–Cl": [115, 116], "Cl–Zr–Si": [102, 103]}, "zero_point_energy_eV": 0.269, "harmonic_wavenumbers_cm⁻¹": "20 33 35 63 74 74 94 96 157 173 173 321 395 451 452 554 585 585", "atoms_Å": "Zr 0.000 0.000 0.000; Cl -2.794 -2.737 -0.091; Si -1.578 -1.686 -1.358; Cl -0.472 -3.034 -2.430; Cl -2.772 -0.666 -2.673; Cl -1.533 1.330 1.097; Cl 1.222 -1.425 1.340; Cl 1.184 1.037 -1.686"}}, {"species": "Zr(SiCl3)Cl3⁺", "spin": "doublet", "⟨S²⟩_in_ωB97M-V": 0.75, "starts_relaxed": {"by the learned potential": 20, "by DFT": 9}, "in_ωB97X-D3(BJ)": {"parts": [{"part": "Zr", "count": 1, "Hirshfeld_charge_e": 0.69, "Hirshfeld_spin": 0.04}, {"part": "SiCl3", "count": 1, "distances_Å": {"Zr–Si": 3.419}, "Hirshfeld_charge_e": 0.51, "Hirshfeld_spin": 0.92}, {"part": "Cl", "count": 3, "distances_Å": {"Zr–Cl": 2.27}, "Hirshfeld_charge_e": -0.06, "Hirshfeld_spin": 0.0}], "angles_degrees": {"Cl–Zr–Cl": [112, 113, 114], "Cl–Zr–Si": [81, 82, 149]}, "zero_point_energy_eV": 0.268, "harmonic_wavenumbers_cm⁻¹": "5 26 44 62 72 86 102 102 149 151 222 281 379 434 471 481 569 684", "atoms_Å": "Zr 0.000 0.000 0.000; Cl -2.041 -1.227 -0.814; Si -0.951 -2.015 -2.593; Cl -1.004 -3.993 -2.392; Cl -1.917 -1.267 -4.162; Cl -0.534 1.094 1.916; Cl 1.561 -1.634 0.293; Cl 0.545 1.385 -1.727"}}, {"species": "Zr(SiCl3)Cl3⁻", "spin": "doublet", "⟨S²⟩_in_ωB97M-V": 0.75, "starts_relaxed": {"by the learned potential": 20, "by DFT": 8}, "in_ωB97X-D3(BJ)": {"parts": [{"part": "Zr", "count": 1, "Hirshfeld_charge_e": 0.34, "Hirshfeld_spin": 0.77}, {"part": "SiCl3", "count": 1, "distances_Å": {"Zr–Si": 2.668}, "Hirshfeld_charge_e": -0.48, "Hirshfeld_spin": 0.12}, {"part": "Cl", "count": 1, "distances_Å": {"Zr–Cl": 2.411}, "Hirshfeld_charge_e": -0.31, "Hirshfeld_spin": 0.06}, {"part": "Cl", "count": 2, "distances_Å": {"Zr–Cl": 2.39}, "Hirshfeld_charge_e": -0.27, "Hirshfeld_spin": 0.03}], "angles_degrees": {"Cl–Zr–Cl": [109, 126], "Cl–Zr–Si": [98, 115]}, "zero_point_energy_eV": 0.238, "harmonic_wavenumbers_cm⁻¹": "17 26 36 66 69 72 85 88 156 170 176 284 336 361 365 498 510 527", "atoms_Å": "Zr 0.000 0.000 0.000; Cl -2.695 -2.931 -0.174; Si -1.468 -1.742 -1.389; Cl -0.553 -3.178 -2.623; Cl -2.821 -0.840 -2.711; Cl -1.268 1.601 1.280; Cl 1.046 -1.548 1.491; Cl 1.037 1.119 -1.841"}}], "notes_on_the_results": {"doubts": ["The methods disagree on the spin of ZrCl3⁻: the triplet is lower in PBE0-D3(BJ), by up to 0.02 eV. The relaxed ZrCl3⁻ is taken as the singlet in every method.", "In the reference determinant of B2GP-PLYP-D3(BJ), ZrCl3⁻ is a mixture of spins (⟨S²⟩ is 0.62, against 0.00 for a pure singlet), which makes B2GP-PLYP-D3(BJ) less sure."]}, "run_times": ["ωB97X-D3(BJ) relaxations of a neutral species, with its vibrations, and its single points in four functionals and with spin–orbit coupling, and its ions at that structure, its Hartree–Fock orbitals and its dipole in small fields, in PySCF, 2 runs (7 to 8 atoms): 1,027 to 2,045 s each on 8 vCPUs (AMD EPYC).", "search over the ions' shapes, conformers and spins, with the learned potential OrbMol-v2, 4 runs (4 to 8 atoms): 15 to 40 s each on 4 vCPUs (AMD EPYC).", "ωB97X-D3(BJ) relaxations of a cation, with its vibrations, and its single points in four functionals and with spin–orbit coupling, in PySCF, 3 runs (7 to 8 atoms): 754 to 2,953 s each on 8 vCPUs (AMD EPYC, Intel Xeon).", "ωB97X-D3(BJ) relaxations of an anion, with its vibrations, and its single points in four functionals and with spin–orbit coupling, in PySCF, 2 runs (7 to 8 atoms): 3,037 to 3,118 s each on 8 vCPUs (AMD EPYC).", "ωB97X-D3(BJ) relaxations of a neutral species, with its vibrations, and its single points in four functionals and with spin–orbit coupling, and its ions at that structure, its Hartree–Fock orbitals and its dipole in small fields, in PySCF, 3 runs (1 to 4 atoms): 20 to 479 s each on 4 vCPUs (AMD EPYC).", "ωB97X-D3(BJ) relaxations of a cation, with its vibrations, and its single points in four functionals and with spin–orbit coupling, in PySCF, 3 runs (1 to 4 atoms): 14 to 255 s each on 4 vCPUs (AMD EPYC).", "ωB97X-D3(BJ) relaxations of an anion, with its vibrations, and its single points in four functionals and with spin–orbit coupling, in PySCF, 3 runs (1 to 4 atoms): 13 to 1,141 s each on 4 vCPUs (AMD EPYC).", "search over shapes, conformers and spins, with the learned potential OrbMol-v2 (7 atoms): 19 s on 4 vCPUs (AMD EPYC)."]}